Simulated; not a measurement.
{"material": "amorphous SiO₂ on InGaAs₂", "family": "amorphous insulators on silicon, germanium and other cubic channels", "design": {"channel": "InGaAs2", "host": "Si", "guest": null, "share": 0.4, "nitrogen": 0}, "what": "one periodic stack of amorphous SiO₂ and InGaAs₂(001), with two interfaces", "formula": "Ga24In24As40O118Si53", "method": "A stack is periodic, with two abrupt interfaces on InGaAs₂(001), and has no native oxide, interlayer, hydrogen or fixed charge. Both of the channel's faces end in Ga and In. The insulator has just enough extra anions to take the electrons of the faces' cut bonds. The channel is an unstrained, ordered cell of eight atoms, and not a random alloy. The insulator was melted and quenched between the faces by the learned potential PET-MAD, with every mass set to 25 u, under restraints that keep the channel whole, its back bonds free of anions, the anions apart and the film unpolarised. Then r²SCAN relaxed it for up to about eight steps at one k-point, with the channel's inner planes held, and lined up the two sides by the potentials at their atoms. The insulator's edges are medians over 6 cells of the glass alone, which PET-MAD quenched and r²SCAN relaxed. They are from PBE0 with 1/ε∞ of exact exchange, in one snapshot of PET-MAD's zero-point and 300 K vibrations. The channel's edges are HSE06's at r²SCAN's lattice, with the valence edge raised as spin–orbit coupling raises r²SCAN's. The code is our DFT code, but for the channel's lattice and spin–orbit shift and the glass's ε∞, which are VASP's.", "check_against_measurements": {"summary": "This method failed its check, against internal photoemission from one group on 12 channels and photoemission from seven groups on silicon. Between channels, a change in the insulator's conduction edge over the channel's valence edge was 0.68 eV off (root mean square), where 0.5 was allowed and predicting no change gives 0.70. A change of insulator was 0.69 eV off for electrons, against 0.64, and 0.87 for holes, against 0.92. Without silica, both were about twice as far off as predicting no change. Against internal photoemission, the conduction edges of insulators other than silica lay 0.5 eV too low on silicon, on average, and 0.5 eV too high on germanium. Barriers for holes were 0.7 eV too high on average, and Al₂O₃'s and HfO₂'s on silicon 0.9 to 2.3 eV too high. Nine of the alloy channels weren't compared, SiGe among them. The channel's gap, which the barrier for electrons subtracts, is unchecked, as are the density, the permittivity and the bonds.", "properties": {}}, "caveats": ["The potential feels no long-range field, and it sets where the ions near the interface end up, and so the interface's dipole. Melting eight pairs again in r²SCAN moved their mean barriers by up to 0.7 eV, and the standard errors leave that out.", "A stack has a gap if r²SCAN gives it over 0.3 eV at its one k-point. The others are averaged in, and the mean is unsound if they are the majority.", "By our own rule, a cell is partly crystallised if its cations' strongest Bragg peak is over half a perfect crystal's. Glassy ones have 0.15 to 0.4 of it, and some lie between.", "The hybrid's gaps of these glasses can miss those of real films by about 2 eV either way. Silica's is 9.9 eV against a measured 8.9 (Afanas'ev and Stesmans, 2000)."], "this_stack": {"electron_barrier_ev": 4.763, "hole_barrier_ev": 4.547, "r2scan_gap_at_one_k_point_ev": 1.098}, "mean_of_all_stacks": {"electron_barrier_ev": 4.735, "hole_barrier_ev": 4.574, "percent_with_a_gap": 90.0}, "partly_crystallised": false, "strongest_bragg_peak_of_the_cations": 0.174, "mean_atom_of_the_channel_faces": {"bonds_to_insulator_anions": 1.938, "bonds_to_insulator_cations": 0.0, "bonds_along_the_face": 0.0, "share_with_under_four_bonds": 0.25}, "largest_force_left_ev_angstrom": 0.059, "quench_ps": 13.8, "structure_from_learned_potential": {"lattice_angstrom": [[11.782, 0.0, 0.0], [0.0, 11.782, 0.0], [0.0, 0.0, 34.293]], "sites_fractional": [["Ga", 0.9926, 0.9992, 0.4168], ["In", 0.2856, 0.2556, 0.4323], ["Ga", 0.0204, 0.5015, 0.4228], ["In", 0.2232, 0.7246, 0.4292], ["Ga", 0.5046, 0.9937, 0.4321], ["In", 0.7271, 0.2366, 0.434], ["Ga", 0.4623, 0.4715, 0.4141], ["In", 0.8443, 0.6965, 0.4456], ["As", 0.1218, 0.3545, 0.3879], ["As", 0.3943, 0.1204, 0.3871], ["As", 0.1159, 0.8695, 0.3838], ["As", 0.3782, 0.635, 0.3839], ["As", 0.6173, 0.3693, 0.3848], ["As", 0.8694, 0.1317, 0.3838], ["As", 0.6263, 0.8562, 0.394], ["As", 0.9049, 0.6255, 0.3797], ["Ga", 0.998, 0.2501, 0.3427], ["In", 0.2546, 0.0038, 0.3436], ["Ga", 0.004, 0.7568, 0.3388], ["In", 0.2434, 0.4942, 0.3438], ["Ga", 0.4991, 0.2459, 0.3421], ["In", 0.7343, 0.9877, 0.3451], ["Ga", 0.5082, 0.7635, 0.3446], ["In", 0.7512, 0.502, 0.3433], ["As", 0.1151, 0.125, 0.3006], ["As", 0.385, 0.375, 0.3006], ["As", 0.1151, 0.625, 0.3006], ["As", 0.385, 0.875, 0.3006], ["As", 0.6151, 0.125, 0.3006], ["As", 0.885, 0.375, 0.3006], ["As", 0.6151, 0.625, 0.3006], ["As", 0.885, 0.875, 0.3006], ["Ga", 0.0, 0.0, 0.2577], ["In", 0.25, 0.25, 0.2577], ["Ga", 0.0, 0.5, 0.2577], ["In", 0.25, 0.75, 0.2577], ["Ga", 0.5, 0.0, 0.2577], ["In", 0.75, 0.25, 0.2577], ["Ga", 0.5, 0.5, 0.2577], ["In", 0.75, 0.75, 0.2577], ["As", 0.1151, 0.375, 0.2147], ["As", 0.385, 0.125, 0.2147], ["As", 0.1151, 0.875, 0.2147], ["As", 0.385, 0.625, 0.2147], ["As", 0.6151, 0.375, 0.2147], ["As", 0.885, 0.125, 0.2147], ["As", 0.6151, 0.875, 0.2147], ["As", 0.885, 0.625, 0.2147], ["Ga", 0.0, 0.25, 0.1718], ["In", 0.25, 0.0, 0.1718], ["Ga", 0.0, 0.75, 0.1718], ["In", 0.25, 0.5, 0.1718], ["Ga", 0.5, 0.25, 0.1718], ["In", 0.75, 0.0, 0.1718], ["Ga", 0.5, 0.75, 0.1718], ["In", 0.75, 0.5, 0.1718], ["As", 0.1151, 0.125, 0.1288], ["As", 0.385, 0.375, 0.1288], ["As", 0.1151, 0.625, 0.1288], ["As", 0.385, 0.875, 0.1288], ["As", 0.6151, 0.125, 0.1288], ["As", 0.885, 0.375, 0.1288], ["As", 0.6151, 0.625, 0.1288], ["As", 0.885, 0.875, 0.1288], ["Ga", 0.0016, 0.0019, 0.087], ["In", 0.2404, 0.2553, 0.0855], ["Ga", 0.0093, 0.491, 0.0884], ["In", 0.2507, 0.7481, 0.0853], ["Ga", 0.4945, 0.0037, 0.0883], ["In", 0.7572, 0.2441, 0.086], ["Ga", 0.4959, 0.5099, 0.0873], ["In", 0.7515, 0.7605, 0.0794], ["As", 0.105, 0.3729, 0.0369], ["As", 0.3769, 0.1229, 0.0438], ["As", 0.1328, 0.8965, 0.0489], ["As", 0.3833, 0.6245, 0.0378], ["As", 0.6355, 0.3973, 0.0491], ["As", 0.882, 0.1203, 0.0391], ["As", 0.6025, 0.8932, 0.0429], ["As", 0.8993, 0.6164, 0.0501], ["Ga", 0.9564, 0.2615, 0.9942], ["In", 0.2388, 0.0264, 0.9904], ["Ga", 0.9896, 0.7779, 0.017], ["In", 0.2698, 0.4694, 0.9943], ["Ga", 0.4923, 0.2775, 0.0247], ["In", 0.7632, 0.9751, 0.9964], ["Ga", 0.479, 0.7861, 0.001], ["In", 0.7803, 0.5052, 0.0008], ["Si", 0.1614, 0.7732, 0.6359], ["O", 0.9663, 0.8775, 0.9169], ["Si", 0.2065, 0.4818, 0.7787], ["O", 0.0305, 0.021, 0.7862], ["O", 0.3186, 0.6754, 0.9364], ["O", 0.7117, 0.5554, 0.5773], ["O", 0.1521, 0.3926, 0.4877], ["Si", 0.0785, 0.361, 0.9226], ["Si", 0.8172, 0.4555, 0.4922], ["O", 0.5975, 0.9865, 0.5935], ["O", 0.6673, 0.9043, 0.8123], ["O", 0.0785, 0.9892, 0.97], ["O", 0.4296, 0.4887, 0.9248], ["Si", 0.6226, 0.1185, 0.5841], ["O", 0.9533, 0.6432, 0.8055], ["O", 0.9097, 0.588, 0.7339], ["Si", 0.5029, 0.3111, 0.6191], ["O", 0.6433, 0.9471, 0.5088], ["O", 0.6239, 0.3726, 0.9411], ["O", 0.6325, 0.0598, 0.8698], ["O", 0.8204, 0.5874, 0.9512], ["Si", 0.5933, 0.9408, 0.8499], ["O", 0.3434, 0.1786, 0.6755], ["O", 0.0843, 0.672, 0.6186], ["O", 0.1948, 0.863, 0.9218], ["O", 0.1765, 0.2782, 0.6454], ["Si", 0.4058, 0.4261, 0.722], ["O", 0.4124, 0.9549, 0.4723], ["O", 0.8423, 0.8666, 0.5267], ["Si", 0.2146, 0.1567, 0.6615], ["O", 0.2963, 0.7835, 0.8413], ["O", 0.9254, 0.6744, 0.5493], ["O", 0.2428, 0.9913, 0.8172], ["O", 0.1225, 0.183, 0.8214], ["O", 0.1525, 0.045, 0.6638], ["Si", 0.957, 0.7888, 0.5236], ["O", 0.4343, 0.0006, 0.648], ["O", 0.4999, 0.5171, 0.7084], ["Si", 0.1606, 0.9305, 0.5631], ["O", 0.6318, 0.1463, 0.5377], ["O", 0.9767, 0.7521, 0.4789], ["Si", 0.9689, 0.6939, 0.8489], ["O", 0.4386, 0.8109, 0.707], ["Si", 0.4297, 0.0756, 0.6872], ["O", 0.581, 0.3955, 0.5941], ["O", 0.1006, 0.2537, 0.5456], ["O", 0.9147, 0.374, 0.7194], ["Si", 0.9198, 0.6948, 0.7633], ["O", 0.0178, 0.4825, 0.9311], ["O", 0.2289, 0.8221, 0.4755], ["O", 0.9065, 0.1653, 0.74], ["O", 0.7081, 0.2758, 0.7217], ["O", 0.851, 0.2189, 0.6679], ["Si", 0.6626, 0.0777, 0.4988], ["O", 0.4616, 0.8144, 0.6076], ["O", 0.9885, 0.4959, 0.5961], ["Si", 0.3955, 0.6402, 0.5327], ["Si", 0.1779, 0.5258, 0.4959], ["O", 0.8932, 0.5093, 0.4561], ["O", 0.2085, 0.1835, 0.4791], ["O", 0.6714, 0.5155, 0.653], ["O", 0.4177, 0.8613, 0.9115], ["Si", 0.5344, 0.7846, 0.9118], ["O", 0.2112, 0.6073, 0.7984], ["O", 0.2988, 0.5767, 0.868], ["O", 0.1033, 0.6906, 0.8594], ["O", 0.0858, 0.8131, 0.6721], ["Si", 0.8911, 0.5304, 0.9166], ["O", 0.8451, 0.0248, 0.8773], ["O", 0.0228, 0.2585, 0.9469], ["O", 0.198, 0.4866, 0.6256], ["O", 0.7145, 0.7783, 0.4689], ["O", 0.5589, 0.313, 0.6623], ["O", 0.1375, 0.5789, 0.4528], ["O", 0.2703, 0.1372, 0.9446], ["Si", 0.9392, 0.0361, 0.7514], ["O", 0.0199, 0.7745, 0.7463], ["Si", 0.6932, 0.4598, 0.6104], ["O", 0.8463, 0.8363, 0.0174], ["O", 0.5131, 0.1863, 0.6005], ["O", 0.4098, 0.7668, 0.5152], ["Si", 0.3335, 0.8747, 0.4993], ["Si", 0.5773, 0.8156, 0.7021], ["O", 0.028, 0.5131, 0.6738], ["O", 0.4332, 0.2698, 0.9187], ["Si", 0.9915, 0.4871, 0.7188], ["O", 0.3404, 0.8598, 0.9819], ["O", 0.7141, 0.007, 0.9416], ["O", 0.6346, 0.8785, 0.7383], ["O", 0.4587, 0.9484, 0.8397], ["O", 0.8172, 0.3356, 0.975], ["O", 0.985, 0.0087, 0.4684], ["O", 0.7219, 0.5544, 0.501], ["Si", 0.9276, 0.1104, 0.4927], ["O", 0.82, 0.9802, 0.7639], ["O", 0.3301, 0.4626, 0.7589], ["O", 0.7526, 0.207, 0.9112], ["O", 0.8194, 0.4168, 0.9028], ["Si", 0.9765, 0.5471, 0.5525], ["O", 0.1203, 0.0559, 0.5775], ["Si", 0.0721, 0.5406, 0.6303], ["Si", 0.1658, 0.2915, 0.8451], ["Si", 0.3484, 0.8828, 0.7336], ["O", 0.0614, 0.7563, 0.9706], ["O", 0.2858, 0.7225, 0.6472], ["Si", 0.4873, 0.3754, 0.9411], ["O", 0.9889, 0.2305, 0.4803], ["O", 0.7914, 0.1107, 0.4828], ["O", 0.5962, 0.1127, 0.4582], ["O", 0.2141, 0.8644, 0.729], ["O", 0.3055, 0.568, 0.5056], ["O", 0.6224, 0.8454, 0.8831], ["Si", 0.5685, 0.5825, 0.6744], ["Si", 0.2264, 0.6656, 0.8408], ["O", 0.4817, 0.3143, 0.7327], ["O", 0.9044, 0.6153, 0.8802], ["O", 0.3738, 0.0147, 0.7241], ["O", 0.9372, 0.0978, 0.539], ["Si", 0.3926, 0.6998, 0.6185], ["O", 0.1046, 0.4745, 0.7465], ["Si", 0.1167, 0.0464, 0.8215], ["O", 0.3734, 0.3528, 0.6163], ["O", 0.0601, 0.9969, 0.8607], ["Si", 0.7549, 0.3287, 0.9313], ["O", 0.1007, 0.5606, 0.5323], ["O", 0.0729, 0.3401, 0.8759], ["O", 0.5648, 0.7593, 0.9569], ["Si", 0.5271, 0.9198, 0.6269], ["O", 0.9588, 0.2102, 0.6032], ["O", 0.0012, 0.9719, 0.7158], ["Si", 0.7316, 0.8792, 0.7717], ["Si", 0.0301, 0.1546, 0.5683], ["O", 0.3137, 0.4106, 0.6873], ["Si", 0.0735, 0.8721, 0.9459], ["Si", 0.2966, 0.2441, 0.9188], ["Si", 0.1155, 0.2637, 0.4988], ["O", 0.3825, 0.856, 0.7777], ["O", 0.0604, 0.8616, 0.5414], ["O", 0.739, 0.1575, 0.6048], ["O", 0.3509, 0.6452, 0.5774], ["O", 0.2186, 0.3614, 0.9357], ["O", 0.9016, 0.4517, 0.5296], ["O", 0.6247, 0.6888, 0.6965], ["O", 0.2687, 0.2463, 0.8725], ["O", 0.1932, 0.3883, 0.8132], ["Si", 0.344, 0.8977, 0.8203], ["O", 0.6106, 0.8807, 0.6618], ["O", 0.9205, 0.8237, 0.847], ["Si", 0.7358, 0.0722, 0.9015], ["O", 0.2744, 0.9402, 0.5365], ["O", 0.518, 0.576, 0.532], ["O", 0.3785, 0.3949, 0.4468], ["Si", 0.3132, 0.8154, 0.9373], ["O", 0.4994, 0.6666, 0.8894], ["Si", 0.8444, 0.2586, 0.7128], ["Si", 0.6516, 0.6055, 0.5384], ["Si", 0.8366, 0.2406, 0.622], ["O", 0.1891, 0.8646, 0.6029], ["Si", 0.3866, 0.6012, 0.9031], ["Si", 0.5804, 0.259, 0.7054], ["Si", 0.7166, 0.8315, 0.5118], ["Si", 0.082, 0.8606, 0.7158], ["O", 0.7578, 0.3406, 0.48], ["O", 0.7966, 0.3702, 0.6138], ["O", 0.4789, 0.6142, 0.6403], ["O", 0.6607, 0.7418, 0.5418], ["O", 0.7996, 0.76, 0.7683], ["O", 0.5522, 0.1251, 0.6999], ["Si", 0.2681, 0.3845, 0.6441], ["O", 0.4304, 0.3684, 0.9854], ["Si", 0.9456, 0.9332, 0.8748]]}, "structure_after_r2scan": {"lattice_angstrom": [[11.782, 0.0, 0.0], [0.0, 11.782, 0.0], [0.0, 0.0, 34.293]], "sites_fractional": [["Ga", 0.995, 0.9963, 0.4159], ["In", 0.2879, 0.2489, 0.4323], ["Ga", 0.0248, 0.4911, 0.423], ["In", 0.2181, 0.7189, 0.4308], ["Ga", 0.5064, 0.9863, 0.4335], ["In", 0.7272, 0.229, 0.4346], ["Ga", 0.4624, 0.4691, 0.415], ["In", 0.8544, 0.6842, 0.4473], ["As", 0.1251, 0.3477, 0.3872], ["As", 0.3988, 0.1153, 0.3873], ["As", 0.1178, 0.8651, 0.3839], ["As", 0.3789, 0.6341, 0.3856], ["As", 0.6175, 0.3654, 0.3858], ["As", 0.8707, 0.1298, 0.384], ["As", 0.6262, 0.8501, 0.3948], ["As", 0.9096, 0.6191, 0.3801], ["Ga", 0.9975, 0.2485, 0.3423], ["In", 0.2547, 0.0029, 0.344], ["Ga", 0.0032, 0.7549, 0.339], ["In", 0.2448, 0.4949, 0.3445], ["Ga", 0.4991, 0.2452, 0.3424], ["In", 0.7333, 0.9848, 0.3459], ["Ga", 0.5074, 0.7611, 0.3449], ["In", 0.7501, 0.5, 0.3441], ["As", 0.1151, 0.125, 0.3006], ["As", 0.385, 0.375, 0.3006], ["As", 0.1151, 0.625, 0.3006], ["As", 0.385, 0.875, 0.3006], ["As", 0.6151, 0.125, 0.3006], ["As", 0.885, 0.375, 0.3006], ["As", 0.6151, 0.625, 0.3006], ["As", 0.885, 0.875, 0.3006], ["Ga", 0.0, 0.0, 0.2577], ["In", 0.25, 0.25, 0.2577], ["Ga", 0.0, 0.5, 0.2577], ["In", 0.25, 0.75, 0.2577], ["Ga", 0.5, 0.0, 0.2577], ["In", 0.75, 0.25, 0.2577], ["Ga", 0.5, 0.5, 0.2577], ["In", 0.75, 0.75, 0.2577], ["As", 0.1151, 0.375, 0.2147], ["As", 0.385, 0.125, 0.2147], ["As", 0.1151, 0.875, 0.2147], ["As", 0.385, 0.625, 0.2147], ["As", 0.6151, 0.375, 0.2147], ["As", 0.885, 0.125, 0.2147], ["As", 0.6151, 0.875, 0.2147], ["As", 0.885, 0.625, 0.2147], ["Ga", 0.0, 0.25, 0.1718], ["In", 0.25, 0.0, 0.1718], ["Ga", 0.0, 0.75, 0.1718], ["In", 0.25, 0.5, 0.1718], ["Ga", 0.5, 0.25, 0.1718], ["In", 0.75, 0.0, 0.1718], ["Ga", 0.5, 0.75, 0.1718], ["In", 0.75, 0.5, 0.1718], ["As", 0.1151, 0.125, 0.1288], ["As", 0.385, 0.375, 0.1288], ["As", 0.1151, 0.625, 0.1288], ["As", 0.385, 0.875, 0.1288], ["As", 0.6151, 0.125, 0.1288], ["As", 0.885, 0.375, 0.1288], ["As", 0.6151, 0.625, 0.1288], ["As", 0.885, 0.875, 0.1288], ["Ga", 0.0027, 0.9996, 0.0872], ["In", 0.2429, 0.2522, 0.085], ["Ga", 0.0122, 0.4869, 0.0881], ["In", 0.2546, 0.7448, 0.0858], ["Ga", 0.4936, 0.0035, 0.0882], ["In", 0.759, 0.2422, 0.0864], ["Ga", 0.4979, 0.5067, 0.0877], ["In", 0.7539, 0.7601, 0.0784], ["As", 0.1028, 0.3646, 0.0362], ["As", 0.3729, 0.114, 0.0431], ["As", 0.1312, 0.8888, 0.0494], ["As", 0.3848, 0.6184, 0.0389], ["As", 0.6344, 0.392, 0.0491], ["As", 0.8799, 0.1133, 0.0398], ["As", 0.5983, 0.8884, 0.0432], ["As", 0.8952, 0.6068, 0.0505], ["Ga", 0.9519, 0.2498, 0.9935], ["In", 0.2296, 0.0129, 0.9904], ["Ga", 0.9865, 0.7676, 0.0186], ["In", 0.2692, 0.4644, 0.9967], ["Ga", 0.4912, 0.2679, 0.027], ["In", 0.7606, 0.9665, 0.9972], ["Ga", 0.4756, 0.7785, 0.0018], ["In", 0.7784, 0.4938, 0.0006], ["Si", 0.1676, 0.7547, 0.6367], ["O", 0.9625, 0.8645, 0.9162], ["Si", 0.2106, 0.4662, 0.7791], ["O", 0.0351, 0.0048, 0.7847], ["O", 0.3117, 0.6625, 0.938], ["O", 0.7131, 0.5418, 0.5776], ["O", 0.1575, 0.379, 0.4877], ["Si", 0.0746, 0.3428, 0.9216], ["Si", 0.8222, 0.4438, 0.4925], ["O", 0.6044, 0.9703, 0.5949], ["O", 0.6707, 0.8839, 0.8133], ["O", 0.0669, 0.9775, 0.9709], ["O", 0.419, 0.4736, 0.9275], ["Si", 0.6288, 0.1021, 0.5848], ["O", 0.953, 0.626, 0.8057], ["O", 0.9151, 0.5724, 0.7336], ["Si", 0.5081, 0.2935, 0.6202], ["O", 0.6502, 0.9346, 0.5089], ["O", 0.6179, 0.3601, 0.942], ["O", 0.631, 0.0403, 0.8702], ["O", 0.8211, 0.5741, 0.9511], ["Si", 0.5937, 0.9209, 0.8501], ["O", 0.3484, 0.16, 0.6798], ["O", 0.0935, 0.6534, 0.6183], ["O", 0.1899, 0.8528, 0.924], ["O", 0.1819, 0.2567, 0.648], ["Si", 0.4104, 0.4107, 0.7228], ["O", 0.418, 0.9466, 0.4746], ["O", 0.8488, 0.8521, 0.5274], ["Si", 0.2212, 0.1366, 0.6648], ["O", 0.2955, 0.7656, 0.8431], ["O", 0.9322, 0.6602, 0.5507], ["O", 0.2443, 0.9709, 0.8167], ["O", 0.1285, 0.1645, 0.821], ["O", 0.1593, 0.0252, 0.6683], ["Si", 0.9641, 0.7749, 0.5252], ["O", 0.4426, 0.9864, 0.6504], ["O", 0.5031, 0.5016, 0.7082], ["Si", 0.1666, 0.9166, 0.5653], ["O", 0.6361, 0.1314, 0.5386], ["O", 0.987, 0.7377, 0.4807], ["Si", 0.9662, 0.6786, 0.8488], ["O", 0.4434, 0.7908, 0.7075], ["Si", 0.4379, 0.0584, 0.6902], ["O", 0.5829, 0.3807, 0.5951], ["O", 0.1083, 0.2379, 0.5456], ["O", 0.9223, 0.3573, 0.7202], ["Si", 0.9243, 0.6784, 0.7632], ["O", 0.014, 0.4648, 0.9296], ["O", 0.232, 0.8164, 0.4768], ["O", 0.9105, 0.147, 0.7387], ["O", 0.7146, 0.2626, 0.7225], ["O", 0.8556, 0.2073, 0.6675], ["Si", 0.6678, 0.0655, 0.4992], ["O", 0.4645, 0.8016, 0.6086], ["O", 0.9935, 0.4793, 0.5964], ["Si", 0.4002, 0.6278, 0.5328], ["Si", 0.1833, 0.512, 0.496], ["O", 0.898, 0.4969, 0.4564], ["O", 0.213, 0.1701, 0.4784], ["O", 0.6771, 0.4988, 0.6535], ["O", 0.413, 0.8456, 0.9124], ["Si", 0.5295, 0.7687, 0.9129], ["O", 0.2117, 0.5907, 0.7996], ["O", 0.292, 0.5596, 0.8702], ["O", 0.1001, 0.6764, 0.86], ["O", 0.0903, 0.7895, 0.6731], ["Si", 0.8876, 0.5146, 0.916], ["O", 0.8452, 0.0132, 0.8764], ["O", 0.0146, 0.2425, 0.9458], ["O", 0.2025, 0.4648, 0.6262], ["O", 0.7225, 0.7675, 0.4686], ["O", 0.564, 0.2958, 0.6634], ["O", 0.1418, 0.5667, 0.4534], ["O", 0.263, 0.1181, 0.9438], ["Si", 0.9411, 0.018, 0.7508], ["O", 0.028, 0.7566, 0.748], ["Si", 0.6962, 0.445, 0.6103], ["O", 0.8456, 0.8327, 0.0211], ["O", 0.5197, 0.1692, 0.6017], ["O", 0.413, 0.7549, 0.5158], ["Si", 0.3381, 0.8648, 0.5007], ["Si", 0.5821, 0.797, 0.7029], ["O", 0.0336, 0.4968, 0.6739], ["O", 0.4281, 0.2536, 0.9226], ["Si", 0.9972, 0.4715, 0.7188], ["O", 0.3363, 0.8481, 0.983], ["O", 0.7185, 0.9907, 0.9413], ["O", 0.6371, 0.862, 0.7392], ["O", 0.4596, 0.9275, 0.8393], ["O", 0.8111, 0.3212, 0.9752], ["O", 0.987, 0.9966, 0.4676], ["O", 0.7284, 0.544, 0.5013], ["Si", 0.9323, 0.0981, 0.4928], ["O", 0.8221, 0.9657, 0.7654], ["O", 0.3353, 0.4489, 0.7598], ["O", 0.7451, 0.1925, 0.9116], ["O", 0.8123, 0.4026, 0.903], ["Si", 0.9825, 0.5324, 0.5529], ["O", 0.1253, 0.0419, 0.5798], ["Si", 0.0783, 0.5226, 0.6302], ["Si", 0.1684, 0.2741, 0.8447], ["Si", 0.3533, 0.8623, 0.7343], ["O", 0.0533, 0.7456, 0.9716], ["O", 0.292, 0.7043, 0.648], ["Si", 0.4812, 0.362, 0.9436], ["O", 0.9935, 0.2183, 0.4808], ["O", 0.796, 0.0998, 0.4837], ["O", 0.6004, 0.1031, 0.4592], ["O", 0.2186, 0.8504, 0.7287], ["O", 0.31, 0.5561, 0.5059], ["O", 0.6188, 0.8261, 0.8838], ["Si", 0.5746, 0.5664, 0.6749], ["Si", 0.2235, 0.6489, 0.842], ["O", 0.4882, 0.3007, 0.7341], ["O", 0.9004, 0.5998, 0.8797], ["O", 0.3859, 0.9939, 0.7271], ["O", 0.9456, 0.0823, 0.5389], ["Si", 0.3987, 0.6849, 0.6189], ["O", 0.1098, 0.4597, 0.7466], ["Si", 0.1193, 0.0284, 0.8207], ["O", 0.3774, 0.3311, 0.6182], ["O", 0.0595, 0.9801, 0.8595], ["Si", 0.7482, 0.3145, 0.9316], ["O", 0.1067, 0.5446, 0.5329], ["O", 0.0724, 0.3203, 0.8749], ["O", 0.5613, 0.7475, 0.9581], ["Si", 0.5329, 0.9046, 0.6282], ["O", 0.9643, 0.1976, 0.6029], ["O", 0.9989, 0.9488, 0.7154], ["Si", 0.7349, 0.8629, 0.7723], ["Si", 0.0366, 0.1402, 0.5684], ["O", 0.317, 0.3925, 0.6887], ["Si", 0.066, 0.8608, 0.9466], ["Si", 0.2921, 0.2275, 0.9194], ["Si", 0.1209, 0.2499, 0.4987], ["O", 0.3814, 0.829, 0.7784], ["O", 0.0664, 0.8477, 0.5436], ["O", 0.7457, 0.141, 0.605], ["O", 0.3575, 0.6305, 0.5778], ["O", 0.2121, 0.3412, 0.9358], ["O", 0.9062, 0.4387, 0.5299], ["O", 0.6313, 0.6708, 0.6981], ["O", 0.2716, 0.2319, 0.8726], ["O", 0.1961, 0.3712, 0.8129], ["Si", 0.3443, 0.8764, 0.8205], ["O", 0.6159, 0.8618, 0.6628], ["O", 0.9177, 0.8085, 0.8466], ["Si", 0.7353, 0.0571, 0.9012], ["O", 0.2805, 0.9271, 0.5389], ["O", 0.5228, 0.564, 0.5314], ["O", 0.3761, 0.391, 0.4464], ["Si", 0.308, 0.8027, 0.9386], ["O", 0.4934, 0.6493, 0.8918], ["Si", 0.8499, 0.2437, 0.7126], ["Si", 0.6559, 0.5934, 0.5383], ["Si", 0.8417, 0.2269, 0.6214], ["O", 0.1945, 0.8504, 0.6051], ["Si", 0.3791, 0.5861, 0.9051], ["Si", 0.5864, 0.2443, 0.7068], ["Si", 0.7231, 0.819, 0.5118], ["Si", 0.0859, 0.8419, 0.7161], ["O", 0.7603, 0.3295, 0.4811], ["O", 0.8, 0.3556, 0.6127], ["O", 0.4872, 0.6011, 0.6404], ["O", 0.666, 0.7296, 0.5417], ["O", 0.8048, 0.7452, 0.7676], ["O", 0.5596, 0.1099, 0.7027], ["Si", 0.2721, 0.3641, 0.6457], ["O", 0.4278, 0.3604, 0.9884], ["Si", 0.9439, 0.9191, 0.8739]]}, "definitions": "The barrier for holes is the channel's valence edge less the insulator's, and that for electrons is the insulator's conduction edge less the channel's. By our own rule, the glass's valence edge passes over one filled level for every 20 anions, which in oxides usually puts it 0.2 to 0.7 eV under the highest, and with nitrogen can put it further. Its conduction edge passes over up to as many empty levels that are spread over fewer than ten atoms.", "run_times": ["r²SCAN and HSE06 on the channel's crystal in our DFT code (8 atoms): 279 s on 16 vCPUs (AMD EPYC).", "melt, quench and vibrations of the glass with PET-MAD, 6 runs (117 atoms): 2,438 to 2,602 s each on 4 vCPUs (AMD EPYC).", "r²SCAN relaxation of the glass in our DFT code, 6 runs (117 atoms): 114 to 294 s each on 16 vCPUs (AMD EPYC, Intel Xeon).", "levels of the glass in our DFT code, once with HSE06 and twice with dielectric-dependent PBE0, 6 runs (117 atoms): 205 to 374 s each on 16 vCPUs (AMD EPYC, Intel Xeon).", "melt and quench of the insulator on the channel with PET-MAD, 10 runs (259 atoms): 742 to 1,656 s each on 16 vCPUs (AMD EPYC, Intel Xeon).", "r²SCAN relaxation of the stack in our DFT code, 10 runs (259 atoms): 201 to 949 s each on 16 vCPUs (AMD EPYC)."]}